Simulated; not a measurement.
{"formula": "SrSiF", "space_group": "R-3m", "property": "orbital make-up of the electronic states", "method": {"name": "r²SCAN, with Löwdin's projections of the states", "program": "our DFT code", "known_error": "In our tests on 61 crystals, our DFT code and VASP agreed within 0.05 eV on a centre and 1 point on a share nine times in ten, but another choice of orbitals often changes a share by 10 to 60% of itself, and typically moves a centre by 0.1 eV, or by 0.3 for an early metal's d and 0.7 for a metal's p."}, "notes": ["Our DFT code projects the states on free atoms' orbitals, made orthogonal by Löwdin's method, and our own script averages over energy, so counts and shares are approximate.", "A shell's centre is the mean energy of the middle 80% of its filled states, over all its element's atoms, and its marks are the means around their 10% and 90% points. Its count includes its share of the bonds, so a formally empty shell has one too.", "What a shell has below the lowest energy that is counted, as in the 2s bands of N, O and F, is left out, so its count can be short.", "Energies are from the valence-band top, and states are counted down to −12 eV. A shell may have gaps between its marks, so its centre is a mean and needn't be a level. Weight in a distant band can pull a mark far out, and the centre too.", "The shares of the highest filled and the lowest empty state are means over any states that are degenerate with them. Those within 0.3 eV can differ, since a flatter band nearby can outweigh that state.", "The rest of the states lies in shells that aren't named, such as most elements' outer s, or in no orbital, as between the atoms. Most metals' empty p shells aren't projected on, so their neighbours' counts and shares take in part of that weight.", "The empty d shell of Sr is projected on for the shares, and not for the counts.", "The d shell of Sr is wide enough to take in part of the neighbours' states, so its weight in the filled states can be too high.", "The remaining notes are on the crystal's structure and ground state.", "The gap in r²SCAN is typically 20 to 30% too narrow, by our tests."], "values": {"filled_shells": {"Si 3p": {"electrons_per_atom": 3.2, "centre_eV": -2.38, "lower_mark_eV": -6.7, "upper_mark_eV": -0.5}, "F 2p": {"electrons_per_atom": 5.8, "centre_eV": -6.82, "lower_mark_eV": -7.3, "upper_mark_eV": -6.4}}, "shares_within_0.3_eV_of_the_valence_band_top_percent": {"Si 3p": 53, "Sr 4d": 22, "F 2p": 3, "the rest": 22}, "shares_within_0.3_eV_of_the_conduction_band_bottom_percent": {"Si 3p": 35, "Sr 4d": 32, "F 2p": 2, "the rest": 31}, "shares_of_the_highest_filled_state_percent": {"Si 3p": 49, "Sr 4d": 25, "F 2p": 4, "the rest": 22}, "shares_of_the_lowest_empty_state_percent": {"Si 3p": 34, "Sr 4d": 33, "F 2p": 2, "the rest": 32}}, "structure": {"cell": {"a": 3.979, "c": 27.157}, "sites": [["Sr", "6c", 0, 0, 0.2303], ["Si", "6c", 0, 0, 0.3509], ["F", "6c", 0, 0, 0.136]], "relaxed_in": "r²SCAN", "starting_structure": "a calculated one from the Alexandria database"}, "ground_state": {"method": "r²SCAN", "program": "our DFT code", "energy_above_hull_meV_per_atom": 56, "magnetic_order": "none"}, "run_times": {"this_property": ["Our DFT code, r²SCAN single point with density of states, 2 runs (6 atoms, 8×8×8 k-mesh, 16×16×16 k-mesh for the density of states): 4 to 7 s each on 16 vCPUs (AMD EPYC).", "Of these, the runs added for the analysis of the shells (methods run: r²SCAN) used 64 vCPU-seconds.", "Of these, the runs added for the analysis of the band edges (methods run: r²SCAN) used 1.9 vCPU-minutes.", "A calculation may also rest on runs that weren't added for it."]}}